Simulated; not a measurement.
{"formula": "Fe3Ge", "space_group": "Pmmn", "property": "magnetocrystalline anisotropy and orbital moments", "method": {"name": "r²SCAN with spin–orbit coupling, in the projected form, by second variation, summed by tetrahedra, without the spins' canting", "program": "dft", "known_error": "On 20 ferromagnetic metals in our tests, given their measured structures and orders, it had the measured easy direction for 16 and the anisotropy constant within a factor of two for 10, but another order can reverse its sign. r²SCAN has no unique form for spins that can tilt. On 60 random magnets with small cells, in the DFT code but with smearing, older PAW data and coarser k-meshes, the spin–orbit part in its multicollinear form, which we trust less, differed from the projected form's by a median of 21%, and had the other sign for 6."}, "notes": ["The anisotropy field is 2K/M, the magnetic hardness is √(K/μ₀M²), and the bound on the energy product is for a coercivity as large as that field.", "The anisotropy is for 0 K, and includes the dipolar energy. We haven't tested the orbital moments against measurements.", "An element's sites are numbered as they come in the structure.", "The remaining notes are on the crystal's structure and ground state.", "r²SCAN puts the magnetic metals Cr, Fe and Co too low in energy beside many of their compounds, so one that has been made can seem unstable, most of all where that element is among its competing phases.", "r²SCAN can give a metal moments that are too large, or that the real one lacks, and can choose the wrong order."], "values": {"anisotropy_constant_MJ_per_m3": 0.39, "anisotropy_energy_meV_per_magnetic_atom": 0.04, "easy_axis": "b", "hard_axis": "a", "direction_is_clear_of_the_k_point_error": true, "anisotropy_field_T": 0.54, "magnetic_hardness_parameter": 0.38, "bound_on_the_energy_product_kJ_per_m3": 559, "spin_magnetisation_T": 1.85, "orbital_moments_μB": {"spins along b": {"Fe1": 0.072, "Fe2": 0.058}, "spins along c": {"Fe1": 0.063, "Fe2": 0.06}}}, "measured": ["Measured on Fe3Ge (P63/mmc): net moment 1.64 μB/atom (give or take 0.09, at 5 K, by vibrating-sample magnetometry, on a polycrystal).", "Measured on Fe3Ge (Ni3Sn type, P63/mmc): saturation moment per atom 1.43 μB."], "structure": {"origin_choice": 2, "cell": {"a": 4.247, "b": 5.085, "c": 4.569}, "sites": [["Fe", "2a", 0.25, 0.25, 0.1432], ["Fe", "4e", 0.25, 0.5098, 0.651], ["Ge", "2b", 0.25, 0.75, 0.1649]], "relaxed_in": "r²SCAN", "starting_structure": "a guess, made by putting other elements into a known structure and scaling its cell"}, "ground_state": {"method": "r²SCAN", "program": "dft", "energy_above_hull_meV_per_atom": 71, "magnetic_order": "ferromagnetic"}, "notes_on_the_results": {"notes": ["Spin–orbit coupling is added to the collinear state by second variation. In r²SCAN the spin moments within atomic spheres are Fe1 2.72, Fe2 2.71, Ge −0.09 μB.", "The easiest direction is b. Spins along c cost 0.040 meV per magnetic atom more, and along a, the hardest, 0.083. The barrier between the first two is K = 0.394 MJ/m³, to within about 0.018 from the k-points and how they are summed.", "In meV per magnetic atom, the energy along c less that along b is made of +0.0400 from spin–orbit coupling in second variation with smearing, −0.0037 from removing the smearing and +0.0042 from the dipolar fields between the atoms (without a sample's shape). Half the change in each element's spin–orbit energy is Fe +0.0305, Ge +0.0093. That splits what two elements cause together equally between them, and would add up to the first part if second order were exact.", "Orbital moments are means over a site's atoms, projected on orthogonalised (Löwdin) atomic orbitals, in second variation, and positive where parallel to the atom's spin.", "The dipolar part is summed over the spin density of the run without spin–orbit coupling. It leaves out each atom's field on itself, taking an atom to be all the points that lie nearest to it. With touching spheres as the atoms, it would be +0.0043 meV per magnetic atom, in place of +0.0042.", "In its projected form, r²SCAN sees the spin density only along the direction that is being tested, so a tilt of the spins away from that direction has no exchange field. Symmetry lets the spins cant when they lie along some of these directions. The projected form leaves out the energy of that canting, which can exceed the whole anisotropy, and reverse its sign.", "The finest k-mesh has 3,456 points. The directions' energies are summed on it by tetrahedra, which have no smearing but converge more slowly with the k-mesh. The density, the spin and orbital moments and the elements' shares have a Gaussian smearing of 0.1 eV. The PAW data and the cutoff, of 561 eV, are the defaults of the DFT code.", "The remaining notes are on the crystal's structure and ground state.", "The search of magnetic orders also led to another form, with space group I4/mmm and 12.08 Å³ per atom, which is 15 meV per atom lower.", "The crystal lies 71 meV per atom above another structure of this formula, one from the Materials Project in space group Pm-3m."]}, "run_times": {"this_property": ["r²SCAN single point (8 atoms, 432 k-points, spin-polarised): 25 s on 4 vCPUs (Intel Xeon).", "NumPy and SciPy, dipolar sum over the spin density: 4 s on 4 vCPUs (Intel Xeon).", "r²SCAN single point with force-theorem magnetic anisotropy, continued from the converged state (8 atoms, 432 k-points, 3,456-point k-mesh for the non-self-consistent bands, spin-polarised): 3.7 min on 4 vCPUs (Intel Xeon).", "Together these used 17 vCPU-minutes."]}}